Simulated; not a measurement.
{"formula": "NaAg3S2", "space_group": "Fd-3m", "property": "orbital make-up of the electronic states", "method": {"name": "r²SCAN, with Löwdin's projections of the states", "program": "our DFT code", "known_error": "In our tests on 61 crystals, our DFT code and VASP agreed within 0.05 eV on a centre and 1 point on a share nine times in ten, but another choice of orbitals often changes a share by 10 to 60% of itself, and typically moves a centre by 0.1 eV, or by 0.3 for an early metal's d and 0.7 for a metal's p."}, "notes": ["Our DFT code projects the states on free atoms' orbitals, made orthogonal by Löwdin's method, and our own script averages over energy, so counts and shares are approximate.", "A shell's centre is the mean energy of the middle 80% of its filled states, over all its element's atoms, and its marks are the means around their 10% and 90% points. Its count includes its share of the bonds, so a formally empty shell has one too.", "Energies are from the valence-band top, and states are counted down to −12 eV, or −17 for S 3p. A shell may have gaps between its marks, so its centre is a mean and needn't be a level. Weight in a distant band can pull a mark far out, and the centre too.", "The shares of the highest filled and the lowest empty state are means over any states that are degenerate with them. Those within 0.3 eV can differ, since a flatter band nearby can outweigh that state.", "The remaining notes are on the crystal's structure and ground state.", "r²SCAN puts Cu's and Ag's filled d levels too high, so such a compound's gap is typically 0.6 to 1.1 eV too narrow, and can close."], "caution": "Some of these results are doubtful; see the notes after them.", "structure": {"origin_choice": 2, "cell": {"a": 12.407}, "sites": [["Na", "16c", 0, 0, 0], ["Ag", "48f", 0.4534, 0.125, 0.125], ["S", "32e", 0.2359, 0.2359, 0.2359]], "relaxed_in": "r²SCAN", "starting_structure": "a measured one from the Crystallography Open Database"}, "values": {"filled_shells": {"Ag 4d": {"electrons_per_atom": 9.8, "centre_eV": -3.77, "lower_mark_eV": -5.0, "upper_mark_eV": -2.2}, "S 3p": {"electrons_per_atom": 5.0, "centre_eV": -2.64, "lower_mark_eV": -5.2, "upper_mark_eV": -0.6}}, "shares_within_0.3_eV_of_the_valence_band_top_percent": {"S 3p": 61, "Ag 4d": 30, "the rest": 9}, "shares_within_0.3_eV_of_the_conduction_band_bottom_percent": {"S 3p": 16, "Ag 4d": 13, "the rest": 71}, "shares_of_the_highest_filled_state_percent": {"S 3p": 68, "Ag 4d": 29, "the rest": 3}, "shares_of_the_lowest_empty_state_percent": {"Ag 4d": 14, "S 3p": 9, "the rest": 77}}, "ground_state": {"method": "r²SCAN", "program": "our DFT code", "energy_above_hull_meV_per_atom": 0, "magnetic_order": "none"}, "notes_on_the_results": {"notes": ["The rest of the states lies in shells that aren't named, such as most elements' outer s, or in no orbital, as between the atoms. At the conduction-band bottom it is so large that the named shells are a poor description. Most metals' empty p shells aren't projected on, so their neighbours' counts and shares take in part of that weight.", "The remaining notes are on the crystal's structure and ground state.", "Learned potentials relaxed some other structures of this formula and put them higher, and DFT didn't calculate them, so one may still be lower."]}, "run_times": {"this_property": ["Our DFT code, r²SCAN single point with density of states (24 atoms, 4×4×4 k-mesh, 8×8×8 k-mesh for the density of states): 26 s on 16 vCPUs (AMD EPYC)."]}}